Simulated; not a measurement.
{"material": "a (111) superlattice of perovskite SrTiO₃ and SrZrO₃, with 1 and 1 planes of cations in turn, stress-free", "wanted": "its permittivity, soft modes and gap, as a capacitor's dielectric", "series": ["a (111) superlattice of perovskite SrTiO₃ and another oxide, with 1 and 1 planes of cations in turn, stress-free: that oxide changes", "a (hkl) superlattice of perovskite SrTiO₃ and SrZrO₃, with 1 and 1 planes of cations in turn, stress-free: the layers' plane changes", "a (111) superlattice of perovskite SrTiO₃ and SrZrO₃, stress-free: the number of planes of each changes"], "method": "Plane-wave PAW DFT in VASP 6.6.1 (a patched build, r10), at 0 K and without spin, in a neutral periodic cell, Sr₈Ti₄Zr₄O₂₄. It has a cutoff of 600 eV, mostly the GW potentials, a correction for Pulay stress, and 8 k-points, moved a quarter of a step off Γ. The learned potential PET-MAD searched for distortions from 34 shaken starts, and PBEsol relaxed its lowest 2 minima and went on from the lowest. Each functional relaxed the atoms and the lattice itself, and went on downhill wherever a vibration at Γ was unstable, alone or with a strain, whose stiffness was taken from the learned potential. So only distortions with this cell's period were tried. Force constants are by central differences: along all 117 directions in PBEsol, and along the soft and polar ones (19 in r²SCAN+rVV10 and 21 in the LDA) in the others, with PBEsol's between the rest. Optical permittivities and Born charges are by perturbation theory, which VASP doesn't have for meta-GGAs. So each permittivity that is labelled r²SCAN+rVV10 has that functional's structure and forces, but PBEsol's optical part and Born charges on that structure. For fields of 1 MV/cm, the atoms are relaxed at fixed strain under the field's forces on their zero-field Born charges, with the symmetry that the field leaves. Gaps are on a finer mesh through Γ. A hybrid's is for the r²SCAN+rVV10 structure, as PBEsol's gap there plus the hybrid's change from it on a coarse mesh. The dielectric-dependent hybrid is PBE0 with its share of exact exchange set to 1 over PBEsol's mean optical permittivity there.", "definitions": "Permittivities are relative and at fixed strain, for one domain with classical ions at 0 K, and have no part from moving walls, hopping defects or carriers. a, b and c are the conventional axes of the ideal perovskite structure, as this cell deforms them. Where it shears them, values along a, b and c are along the three perpendicular directions that lie nearest to them. A mean is a third of the trace. A numerical range is for every force constant being 0.1 eV/Å² stiffer or softer, and a permittivity is given as over a value where a direction that carries a dipole is too flat to resolve. The permittivity between two fields is the change in electric displacement over the change in field, each applied to the relaxed cell. An axis's soft mode is the lowest transverse vibration that gives at least a tenth of the ions' permittivity along it, or else the one that gives most. Where several give about a tenth, a slight change in the forces can change which that is. A negative frequency is an imaginary one. A polar distortion is one that allows a polarisation which the ions on their ideal sites wouldn't, and may be only a dopant's off-centring. Shifts are from the nearest ideal sites, less the anions' mean shift. Their polarisation has no part from the electrons, and includes that of the atoms that move around a dopant or vacancy, which isn't ferroelectricity. Space groups hold within 0.012 Å, and coordinations are Hoppe's effective ones. A cell's framework is the bonds of the cations on Ti's sites, up to 1.3 times each one's mean length. The cell counts as its phase while it keeps most of the ideal framework's bonds, gains few others, and keeps roughly its shape, so it may be tilted, distorted, or rebuilt around a dopant.", "known_errors": ["Against measurements, where the first method is judged by marks that were set beforehand. In these checks alone, a cell with any polar distortion counts as having a 1/ε of 0, since none of the measured crystals is ferroelectric.", "1/ε of titanates and KTaO₃ at room temperature, in r²SCAN+rVV10, PBEsol and the LDA: 5 values are off by a mean 46%, 61% and 32%, or with signs −43%, −61% and −12% (mark 20%). That misses. Scored again afterwards, with each polar cell's own permittivity: 5 values are off by a mean 36%, 42% and 32%, or with signs −33%, −41% and −12%.", "1/ε of rutile, titanates and BaZrO₃ under 50 K, in r²SCAN+rVV10, PBEsol and the LDA: 6 values are off by a mean 32%, 49% and 31%, or with signs −27%, −49% and −2.7% (mark 20%). That misses.", "1/ε between undoped oxides or their axes, in r²SCAN+rVV10, PBEsol and the LDA: 20 changes are off by 23%, 24% and 26% of their mean size (mark 50%); the sign is right in 20, 20 and 20 of 20 (mark 80%). That passes. Scored again afterwards, with each polar cell's own permittivity: 20 changes are off by 24%, 26% and 26% of their mean size; the sign is right in 20, 19 and 20 of 20.", "Whether a crystal, alloy or strained film is ferroelectric when cold, in r²SCAN+rVV10, PBEsol and the LDA: it's right in 17, 15 and 17 of 19 (mark 80%). That passes.", "SrTiO₃'s permittivity between ±1 MV/cm at room temperature, from a fit that is probably extrapolated, and which of two directions in rutile a field lowers more, in r²SCAN+rVV10, PBEsol and the LDA: 1 value is off by 39%, 54% and 17%, or with signs 39%, 54% and 17% (mark 30%); the sign is right in 1, 1 and 1 of 1 (mark 100%). That misses.", "Undoped oxides' soft modes at room temperature, in r²SCAN+rVV10, PBEsol and the LDA: 11 values are off by a mean 17%, 27% and 15%, or with signs −14%, −27% and −9% (mark 15%). That misses.", "Undoped oxides' lattice constants at room temperature, in r²SCAN+rVV10, PBEsol and the LDA: 12 values are off by a mean 0.2%, 0.3% and 1.2%, or with signs −0.2%, −0.3% and −1.2% (mark 0.5%). That passes.", "Undoped oxides' optical permittivity, which for the first method is PBEsol's on its structure, in r²SCAN+rVV10, PBEsol and the LDA: 7 values are off by a mean 15%, 16% and 15%, or with signs 15%, 16% and 15% (mark 10%). That misses.", "Undoped oxides' gaps, mostly optical ones, in HSE06, the dielectric-dependent hybrid, r²SCAN+rVV10, PBEsol and the LDA: 18 values are off by a mean 8%, 6%, 29%, 42% and 40%, or with signs −2.6%, 3.0%, −29%, −42% and −40% (mark 10%); 11 changes are off by 38%, 20%, 38%, 48% and 43% of their mean size (mark 50%); the sign is right in 10, 11, 10, 9 and 10 of 11 (mark 80%). That passes.", "No superlattice has a check against measurements.", "Undoped SrTiO₃ is slightly ferroelectric here in r²SCAN+rVV10 and PBEsol, but not in the LDA, so a change that undoes this can raise its permittivity. The real crystal isn't polar even when cold, because of its ions' quantum motion, which is left out here.", "A ferroelectric cell's permittivity is that of one frozen domain. So a dopant or strain that makes it more polar can lower it here, and yet raise it at room temperature, by bringing the Curie point nearer. No such permittivity has a check against measurements.", "A finer k-mesh moved a soft mode's force constant by up to 0.1 eV/Å² in rutile, anatase and SrTiO₃, which is about 3% of a permittivity of 100, and 30% of one of 1,000. Equivalent axes can differ by as much. Four cases were repeated whole on finer meshes, which moved their gaps by under 1%.", "In the first 63 repeats in Quantum ESPRESSO, with other potentials, PBEsol's 1/ε differed by a median 3%. Soft crystals differed more: KTaO₃'s permittivity was about 330 here and 2,500 there, and BaO's 109 and 75.", "The learned potential slightly favours polar forms. Of the first 135 cells that were searched again from another seed, two ended lower, by 1 and 4 meV per formula unit. "], "static_permittivity_normal_to_the_layers": {"r²SCAN+rVV10": 62.3, "PBEsol": 71.4, "LDA": 57.4}, "static_permittivity_along_a_b_c": {"r²SCAN+rVV10": [67.1, 67.1, 67.0], "PBEsol": [77.8, 77.8, 77.7], "LDA": [62.9, 62.9, 60.9]}, "mean_static_permittivity": {"r²SCAN+rVV10": 67.1, "PBEsol": 77.8, "LDA": 62.2}, "principal_static_permittivities": {"r²SCAN+rVV10": [58.7, 67.1, 75.4], "PBEsol": [67.9, 77.7, 87.8], "LDA": [55.7, 60.9, 70.1]}, "optical_permittivity_along_a_b_c": {"PBEsol on the r²SCAN+rVV10 structure": [5.38, 5.38, 5.36], "PBEsol": [5.38, 5.38, 5.36], "LDA": [5.38, 5.38, 5.36]}, "normal to the layers": {"static_permittivity's_numerical_range": {"r²SCAN+rVV10": [60.6, 64.2], "PBEsol": [69.0, 73.9], "LDA": [55.9, 59.0]}, "permittivity_between_fields_of_±1_MV_per_cm": {"r²SCAN+rVV10": 62.0, "PBEsol": 70.0, "LDA": 56.8}, "polarisation_gained_in_each_field_uC_per_cm2": {"r²SCAN+rVV10": [5.4, 5.4], "PBEsol": [6.11, 6.11], "LDA": [4.94, 4.94]}, "energy_stored_in_each_field_J_per_cm3": {"r²SCAN+rVV10": [2.68, 2.68], "PBEsol": [3.02, 3.02], "LDA": [2.45, 2.45]}}, "soft_mode_along_a_b_c_per_cm": {"r²SCAN+rVV10": [131, 131, 134], "PBEsol": [106, 106, 126], "LDA": [133, 133, 132]}, "its_share_of_the_ions'_permittivity": {"r²SCAN+rVV10": [0.21, 0.21, 0.31], "PBEsol": [0.12, 0.12, 0.43], "LDA": [0.15, 0.15, 0.22]}, "the_cell's_lowest_and_highest_optical_vibration_per_cm": {"PBEsol": [70, 799]}, "gap_eV": {"r²SCAN+rVV10": 3.16, "PBEsol": 2.73, "LDA": 2.76, "HSE06": 4.3, "dielectric-dependent hybrid": 4.45}, "dielectric-dependent_hybrid's_share_of_exact_exchange": 0.186, "space_group": {"r²SCAN+rVV10": "P2_1/c", "PBEsol": "P2_1/c", "LDA": "P2_1/c"}, "a_b_c_A": {"r²SCAN+rVV10": [4.005, 4.005, 3.993], "PBEsol": [3.996, 3.996, 3.985], "LDA": [3.961, 3.961, 3.95]}, "angles_deg": {"r²SCAN+rVV10": [90.1, 90.1, 89.8], "PBEsol": [90.1, 90.1, 89.9], "LDA": [90.1, 90.1, 89.9]}, "volume_per_formula_unit_A3": {"r²SCAN+rVV10": 64.04, "PBEsol": 63.63, "LDA": 61.98}, "mean_polar_shift_of_Ti_along_a_b_c_A": {"r²SCAN+rVV10": [0.0, 0.0, 0.0], "PBEsol": [0.0, 0.0, 0.0], "LDA": [0.0, 0.0, 0.0]}, "mean_angle_at_the_anions_that_join_octahedra_deg": {"r²SCAN+rVV10": 163.0, "PBEsol": 161.8, "LDA": 160.9}, "what_explains_them_in_r²SCAN+rVV10": {"by_element": {"Sr": {"mean_bond_A": 2.727, "shortest_bond_A": 2.54, "coordination": 9.7, "largest_shift_A": 0.09, "mean_PBEsol_born_charge_along_a_b_c_e": [2.54, 2.54, 2.49]}, "Zr": {"mean_bond_A": 2.083, "shortest_bond_A": 2.082, "coordination": 6.0, "largest_shift_A": 0.0, "mean_PBEsol_born_charge_along_a_b_c_e": [6.48, 6.48, 6.49]}, "Ti": {"mean_bond_A": 1.963, "shortest_bond_A": 1.962, "coordination": 6.0, "largest_shift_A": 0.0, "mean_PBEsol_born_charge_along_a_b_c_e": [6.58, 6.58, 6.6]}, "O": {"largest_shift_A": 0.33, "mean_PBEsol_born_charge_along_a_b_c_e": [-3.02, -3.02, -3.01]}}, "framework's_bonds": {"ideal": 48, "lost": 0, "new": 0}, "valence_edge": {"over_the_mean_potential_at_the_oxygen_cores_eV": 121.8, "elements'_shares": {"O": 0.96}}, "conduction_edge": {"over_the_mean_potential_at_the_oxygen_cores_eV": 124.96, "elements'_shares": {"Ti": 0.73, "Zr": 0.18}}}, "changes": {"from": "perovskite SrTiO₃, stress-free", "1000 over the mean static permittivity": {"r²SCAN+rVV10": 13.4, "PBEsol": 9.8, "LDA": 14.6, "methods_agree_on_the_sign": "yes"}, "the gap, in eV": {"r²SCAN+rVV10": 0.78, "PBEsol": 0.61, "LDA": 0.78, "HSE06": 0.81, "dielectric-dependent hybrid": 1.03, "methods_agree_on_the_sign": "yes"}}, "second_code": {"method": "PBEsol in Quantum ESPRESSO 7.5, with PseudoDojo's norm-conserving potentials at 100 Ry, on VASP's PBEsol structure and k-points. It has its own optical permittivity, Born charges and forces, with the ions free only along VASP's responses to fields. A negative inverse means that this structure is unstable there.", "1000_over_each_principal_static_permittivity": {"VASP": [11.4, 12.9, 14.7], "Quantum ESPRESSO": [11.2, 12.7, 14.7]}, "mean_optical_permittivity": {"VASP": 5.37, "Quantum ESPRESSO": 5.33}, "its_pressure_less_VASP's_GPa": -0.4}, "r²SCAN+rVV10_structure": {"cell_A": [[8.009, 0.011, -0.005], [0.011, 8.009, -0.005], [-0.005, -0.005, 7.986]], "fractional_positions": {"Sr": "0.0057 0.9908 0.0005; 0.9943 0.0092 0.4995; 0.0092 0.4943 0.9995; 0.9908 0.5057 0.5005; 0.5092 0.9943 0.9995; 0.4908 0.0057 0.5005; 0.5057 0.4908 0.0005; 0.4943 0.5092 0.4995", "Zr": "0.2500 0.2500 0.2500; 0.2500 0.7500 0.7500; 0.7500 0.2500 0.7500; 0.7500 0.7500 0.2500", "Ti": "0.2500 0.2500 0.7500; 0.2500 0.7500 0.2500; 0.7500 0.2500 0.2500; 0.7500 0.7500 0.7500", "O": "0.2186 0.2251 0.9923; 0.9924 0.2705 0.2794; 0.2286 0.9926 0.2793; 0.2814 0.2749 0.5077; 0.0074 0.2714 0.7207; 0.2295 0.0076 0.7206; 0.2749 0.7814 0.0077; 0.0076 0.7295 0.2206; 0.2714 0.5074 0.2207; 0.2251 0.7186 0.4923; 0.9926 0.7286 0.7793; 0.2705 0.4924 0.7794; 0.7749 0.2814 0.0077; 0.5076 0.2295 0.2206; 0.7714 0.0074 0.2207; 0.7251 0.2186 0.4923; 0.4926 0.2286 0.7793; 0.7705 0.9924 0.7794; 0.7186 0.7251 0.9923; 0.4924 0.7705 0.2794; 0.7286 0.4926 0.2793; 0.7814 0.7749 0.5077; 0.5074 0.7714 0.7207; 0.7295 0.5076 0.7206"}}, "run_times": ["a search with the learned potential PET-MAD, 3 runs (20 to 40 atoms): 70 to 157 s each on 16 vCPUs (AMD EPYC, Intel Xeon).", "PBEsol permittivity and Born charges by perturbation theory in Quantum ESPRESSO (40 atoms): 2,121 s on 32 vCPUs (AMD EPYC).", "PBEsol forces on displaced atoms in Quantum ESPRESSO, 3 runs (40 atoms): 500 to 600 s each on 32 vCPUs (AMD EPYC)."]}